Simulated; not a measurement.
{"formula": "MgTa2N3", "space_group": "P6_3/mcm", "property": "optical response and colour of a metal", "method": {"name": "r²SCAN", "program": "dft", "known_error": "In our tests on 21 metals, its reflectance near 633 nm missed the measured one by 4 percentage points in the median, but by 19 to 28 in copper, TiN and AuAl₂, and in an earlier test by 38 in VN."}, "notes": ["The spectrum is that of independent particles, without local fields or spin–orbit coupling. The free electrons' damping isn't calculated, but taken as 0.1 eV. The transitions between bands are smeared by 0.1 eV, and their lifetimes, which would smooth peaks and dips, are left out.", "A reflectance is a flat surface's at normal incidence, and the colour is that of its mirror reflection in daylight. They and ε are means over polarisations. The film is free-standing and has that mean ε, and the sunlight is AM1.5G. The sphere is far smaller than the wavelength, and a value for a range is a mean over photon energy."], "caution": "Some of these results are doubtful; see the notes after them.", "structure": {"cell": {"a": 5.207, "c": 10.445}, "sites": [["Mg", "4d", "1/3", "2/3", 0], ["Ta", "2b", 0, 0, 0], ["Ta", "6g", 0.3359, 0, 0.25], ["N", "12k", 0.3288, 0, 0.6197]], "relaxed_in": "r²SCAN", "starting_structure": "a calculated one from the Materials Project"}, "values": {"unscreened_plasma_energy_of_free_electrons_eV": null, "polarisation_of_plasmon_and_onset": "none, as they are those of the mean ε", "lowest_plasmon_eV": null, "interband_onset_eV": null, "reflectance_percent": {"450 nm": 43, "550 nm": 44, "633 nm": 46, "650 nm": 46}, "permittivity_at_633_nm": {"ε1": 17, "ε2": 15}, "interband_ε2": {"0.5 eV": 3.6, "0.75 eV": 3.4, "1 eV": 4.0, "1.25 eV": 5.3, "1.5 eV": 9.1, "2 eV": 16, "3 eV": 12, "5 eV": 7.3}, "colour_CIELAB": {"L*": 72, "a*": 2, "b*": 2, "C*": 3}, "sunlight_absorbed_by_an_opaque_piece_percent": 58, "daylight_through_a_10_nm_film_percent": 27, "width_of_hyperbolic_range_eV": 0.0, "absorption_of_a_small_sphere_in_water_um2_per_um3": {"400 to 700 nm": 11, "700 to 1350 nm": 1.8}, "mean_interband_ε2_from_800_to_2500_nm": 4.9}, "ground_state": {"method": "r²SCAN", "program": "dft", "energy_above_hull_meV_per_atom": 0, "magnetic_order": "none"}, "notes_on_the_results": {"notes": ["In this method it is a semimetal, whose few free carriers depend on how the Fermi level is smeared. Their plasma energy comes out about 0.2 eV (0.3 across c and 0.1 along c), which is too rough to count as a value, and the plasmon gets none either.", "Up to 8 eV, the mean ε₂ of the transitions between bands has local peaks of 17 at 2.2 eV and 11 at 7.4 eV. It is already over 1 at 0.3 eV, the lowest energy that is looked at, so no onset is given.", "At 633 nm, depending on the polarisation, it reflects 44% across c and 49% along c, a contrast of 5 points.", "Between 0.5 and 5 eV, a small sphere of it in water absorbs with its most prominent peak at 3.12 eV, where its cross-section for each volume is 29 μm² per μm³ and ε is −1.2 + 4.3i for the polarisation that absorbs most. The sphere's plasmon needs ε₁ near −3.5 and a small ε₂.", "From 2.64 eV to 3.17 eV, ε₁ is negative for one polarisation and positive for another. But to count as hyperbolic it has to be larger in size than ε₂ in both, and no such range is 0.05 eV wide. Within that stretch it comes nearest at 3.04 eV, where ε is 11 + 15i across c and −2.4 + 6.4i along c.", "The remaining notes are on the crystal's structure and ground state.", "The ground state's bands, in r²SCAN, touch or overlap only slightly, and that functional can close a real gap."]}, "run_times": {"this_property": ["r²SCAN single point with independent-particle optics (24 atoms, 405 k-points, 123 empty bands): 65 min on 16 vCPUs (AMD EPYC)."]}}